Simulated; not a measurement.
{"formula": "CaFeSi2O6", "space_group": "C2/c", "property": "refractive index and optical absorption", "method": {"name": "r²SCAN+U by independent particles, moved to HSE06's gap, without excitons, local fields, phonons or spin–orbit coupling", "program": "dft", "known_error": "We have no test on magnets, and in our tests on 54 other crystals with direct gaps over 1.2 eV, it missed the refractive index measured below the gap by 3% on average."}, "notes": ["In a magnet one shift for all transitions is crude, and those within an ion's own shell, which colour many such crystals, are missing.", "The onsets share the error of HSE06's gap. In our tests on 44 magnetic insulators of 3d metals, HSE06 missed the measured gap, mostly an edge of absorption, by 0.7 eV on average, and was usually too wide.", "The remaining notes are on the crystal's structure and ground state.", "In our tests on oxides, the gap in r²SCAN with a U missed measured ones by 0.5 eV on average, and was about as often too wide as too narrow.", "r²SCAN+U can choose the wrong magnetic order, or give one to a crystal that really has none."], "structure": {"cell": {"a": 9.85, "b": 9.031, "c": 5.256, "beta": 104.67}, "sites": [["Ca", "4e", 0, 0.1999, 0.25], ["Fe", "4e", 0, 0.5911, 0.25], ["Si", "8f", 0.2118, 0.0927, 0.7658], ["O", "8f", 0.1199, 0.4085, 0.1545], ["O", "8f", 0.1359, 0.2461, 0.6751], ["O", "8f", 0.15, 0.0199, 0.0061]], "relaxed_in": "r²SCAN+U (U = 2.5 eV on Fe)", "starting_structure": "a measured one from the Crystallography Open Database"}, "values": {"refractive_index_at_long_wavelengths": 1.74, "electronic_permittivity": 3.03, "refractive_index_at_589_nm": 1.76, "refractive_index_at_589_nm_by_polarisation": {"at 35° from a": 1.75, "along b": 1.76, "at 50° from c": 1.78}, "birefringence_at_long_wavelengths": 0.027, "birefringence_at_589_nm": 0.027, "abbe_number": 51, "onset_of_direct_absorption_at_1_per_μm_eV": 3.68, "onset_above_band_gap_eV": 0.06, "onset_of_direct_absorption_at_10_per_μm_eV": 6.51, "direct_absorption_at_589_nm_per_μm": 0, "efficiency_of_an_ideal_solar_cell_0.5_μm_thick_by_direct_absorption_percent": 0.4}, "measured": ["Measured: refractive index 1.74 (hedenbergite, at 589 nm, mean refractive index).", "Measured: refractive index 1.73 (hedenbergite, at 589 nm, single value).", "Measured: refractive index 1.71 (hedenbergite, at 589 nm, anisotropic crystal).", "Measured: refractive index 1.73 (hedenbergite (clinopyroxene), at 589 nm, anisotropic crystal).", "Measured: size of the birefringence 0.027 (hedenbergite, at 589 nm).", "Measured: size of the birefringence 0.025 (hedenbergite, single crystal, at 589 nm, natural mineral, gamma minus alpha)."], "ground_state": {"method": "r²SCAN+U", "program": "dft", "energy_above_hull_meV_per_atom": 0, "magnetic_order": "antiferromagnetic"}, "notes_on_the_results": {"notes": ["Every transition is moved up by 0.48 eV, which makes the least direct gap 3.63 eV, as in HSE06. That is also its band gap, to within 0.02 eV.", "The transition across r²SCAN+U's least direct gap is forbidden or nearly so: its Kane energy 2|p|²/m is under 0.01 eV. The first transition at that point whose mean Kane energy is 1 eV or more lies 2.60 eV higher.", "Some polarisation reaches 1 per μm at 3.66 eV, and each has done so by 5.23 eV. But they don't all reach it at once until 5.45 eV.", "Up to 11 eV, the mean ε₂, smoothed, has a peak of 3.6 at 10.4 eV."]}, "run_times": {"this_property": ["HSE06 single point with band energies, 2 runs (40 atoms, 12 k-points, bands at 3 k-points, spin-polarised): 5.7 to 8.5 min each on 16 vCPUs (AMD EPYC).", "PBEsol+U single point, 2 runs (40 atoms, 6 k-points, spin-polarised): 11 to 16 s each on 4 vCPUs (AMD EPYC).", "PBEsol+U single point (40 atoms, 6 k-points, spin-polarised): 35 s on 16 vCPUs (AMD EPYC).", "PBEsol+U search for the lowest filling of the orbitals (40 atoms, 6 k-points, spin-polarised, light settings): 3.3 min on 4 vCPUs (AMD EPYC).", "r²SCAN+U single point with independent-particle optics, 2 runs (40 atoms, 90 k-points, spin-polarised): 53 s (1 k-point for the optics, 99 empty bands) and 34 min (145 empty bands) on 16 vCPUs (AMD EPYC).", "Together these used 14 vCPU-hours."]}}